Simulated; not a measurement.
{"property": "hyperfine couplings of a paramagnetic defect, as ESR and ENDOR would see them", "host": "rutile SnO₂", "formula": "SnO2", "defect": "Fe on a site of Sn", "symbol": "Fe_Sn", "charge": 0, "spin_S": "2", "method": "Every coupling is calculated by DFT, and not measured, in the plane-wave PAW program VASP 6.6.1 (a patched build), with the tensors as in Szász, Hornos, Marsman and Gali (Phys. Rev. B 88, 075202). Each is under its method's name: the screened hybrid HSE06; DD-PBE0, an unscreened hybrid with a share of 1/ε∞ = 0.243 of exact exchange (with ε∞ from r²SCAN in our DFT code); the meta-GGA r²SCAN; or the GGA PBEsol. With less exact exchange a trapped carrier tends to spread further. The cell has 120 sites, on r²SCAN's lattice from our DFT code, with the Γ point alone, a cutoff of 400 eV and the PAW files Fe_pv, O and Sn_d_GW. The starting structure and the spin came from an earlier search over sites, shapes and spins, in r²SCAN and HSE06 in our DFT code. HSE06 relaxed it at that spin, aiming at forces under 0.05 eV/Å. Each method was then made self-consistent at that one structure and spin, from HSE06's orbitals. The contact term includes VASP's perturbative term for the core's polarisation at Fe and O, which VASP finds with a GGA's potential in every method. It leaves out the frozen core's polarisation at Sn. No zero-field splitting is given, since this method can't give one for spins on heavier atoms or on separate anions. The calculation is scalar-relativistic, with no spin–orbit coupling, and so has no g shift and no orbital term. It has no vibrations either. Nuclear spins, moments and abundances are from EasySpin's table, after Stone (IAEA INDC(NDS)-0658 and 0650).", "lab_check": "For transition-metal guests' own nuclei, the method missed its check against 28 measured couplings: HSE06's median error in a coupling's size was 39%, with 8 within 30%. DD-PBE0's was 39%, r²SCAN's 51% and PBEsol's 48%. Even the 16 d³ and d⁵ ions of V to Fe, which have little orbital moment, were all too small in size in HSE06, by 30 to 57%. The 5 d⁷ and d⁸ ions of Co, Ni and Cu, whose orbital term is left out, were all too large, by 15 to 216%. For nuclei other than transition-metal guests' own, the method passed its check against 73 measured couplings of 45 centres: HSE06's median error in a coupling's size was 7%, with 65 within 30%. DD-PBE0's was 7%, r²SCAN's 10% and PBEsol's 19%. HSE06's median error in 16 measured quadrupole couplings' sizes was 8%, and 58 of 71 centres had the point group of their source's model. Signs weren't checked, and many of the measured values were read from abstracts or from others' tables. Another 8 measured centres have no finished calculation.", "known_error": "In tests in HSE06 on a few centres, the largest coupling of the atom with the most spin changed by up to 7% in a cell twice as large (5 centres, in SiC, AlN, Si₃N₄ and HfO₂), by up to 3% with a higher cutoff and finer grids (9 centres), and by under 1% when relaxed further (10). In the first two of those tests, weaker couplings changed by up to 11% and 6%. All of those were at the Γ point. For five more centres in smaller cells of InGaZnO₄, In₂O₃ and ZnO, three of them at a mean-value point, the higher cutoff and finer grids changed none by over 4%. In narrower gaps the spin reaches further, and the errors are larger: for Se⁺ in Si, in PBEsol, 512 sites on a mesh changed the nearest Si's coupling by about 20%, and a weaker one by over a factor of two. Each PAW file was tested on a few small radicals or free ions, against all-electron X2C in PySCF in the same functional, with the coupling's operator by our own code. Each isotope below has VASP's error in a for the worst test with s-like spin, and for the worst with pure p or d spin, whose a comes from polarisation alone, where there was such a test. Those errors are percentages of the all-electron HSE06 value, and a positive one lies on the side away from zero. With p or d spin, much of r²SCAN's and PBEsol's difference from HSE06 in a is this error in the core's treatment, so b and the atoms' spins compare the functionals more fairly. The field gradients weren't tested in that way. Quadrupole couplings of B, Zn, Ga, Ge and In may be somewhat off. Searching 47 defects again, with three times the random moves, found a state that was over 0.1 eV lower at 5 of their 154 stable charges (3%), all in oxides.", "definitions": "Couplings are for H = S·A·I, with the state's whole spin S, and include the sign of the isotope's magnetic moment. The isotropic part a is the contact term. The axial part b is half of the dipolar principal value of largest size, so an axial tensor has a + 2b along its axis and a − b across it. At g = 2, 28.0 MHz splits a line by 1 mT. Vzz is the electric field gradient's principal value of largest size, and η is |Vxx − Vyy|/|Vzz|. In the methods other than HSE06, b and Vzz are from the principal values whose axes lie nearest to HSE06's. An atom's spin is the net spin, in electrons, of all the space that is nearer to it than to any other atom, so a vacancy's is shared among its neighbours. The parts by angular momentum are those within its PAW sphere, which misses much of a diffuse orbital and can take in some of a neighbour's. Places are in Å from the defect's middle. They and the axes are in the Cartesian frame of the primitive cell below. A small v is a vacancy.", "notes": ["Another state, with S = 1, was relaxed too, and in HSE06 lies 0.15 eV above this one.", "Spin lies in the d shell of Fe. Except in high-spin d⁵ and octahedral d³, the missing orbital term can change its couplings by up to a factor of three, or even their sign."], "structure_in_HSE06": {"in_words": "One Fe lies on a 6-fold site of Sn, with 6 O at 1.91 to 2.06 Å.", "atoms_as_element_x_y_z_spin": ["Fe 0.00 0.00 0.00 3.76", "O 0.87 -0.87 1.46 -0.01", "O -0.87 0.87 -1.46 -0.01", "O -0.89 0.89 1.48 -0.01", "O 0.89 -0.89 -1.48 -0.01", "O -1.46 -1.46 0.00 0.11", "O 1.46 1.46 0.00 0.11"]}, "spin_on_all_atoms_by_element": {"HSE06": {"Fe": 3.76, "O": 0.2, "Sn": 0.04}, "DD-PBE0": {"Fe": 3.74, "O": 0.22, "Sn": 0.04}, "r²SCAN": {"Fe": 3.54, "O": 0.42, "Sn": 0.04}, "PBEsol": {"Fe": 3.27, "O": 0.67, "Sn": 0.06}}, "isotopes": {"⁵⁷Fe": {"I": "1/2", "γ/2π_MHz/T": 1.379, "natural_abundance_percent": 2.119, "tests_on_radicals": {"with pure d spin": {"all_electron_a_in_HSE06_MHz": -40.0, "VASP's_error_percent": {"HSE06": -3, "r²SCAN": 23, "PBEsol": 2}}}}, "¹¹⁹Sn": {"I": "1/2", "γ/2π_MHz/T": -15.966, "natural_abundance_percent": 8.59, "tests_on_radicals": {"with s-like spin": {"all_electron_a_in_HSE06_MHz": -4108, "VASP's_error_percent": {"HSE06": -2, "r²SCAN": -3, "PBEsol": 4}}, "with pure p spin": {"all_electron_a_in_HSE06_MHz": -1134, "VASP's_error_percent": {"HSE06": -9, "r²SCAN": -22, "PBEsol": 8}}, "VASP's_error_in_b_in_HSE06_percent": 0}}, "¹⁷O": {"I": "5/2", "γ/2π_MHz/T": -5.774, "Q_barn": -0.0256, "natural_abundance_percent": 0.038, "tests_on_radicals": {"with s-like spin": {"all_electron_a_in_HSE06_MHz": -275, "VASP's_error_percent": {"HSE06": 3, "r²SCAN": 15, "PBEsol": 6}}, "with pure p spin": {"all_electron_a_in_HSE06_MHz": -58.8, "VASP's_error_percent": {"HSE06": 5, "r²SCAN": 69, "PBEsol": 19}}, "VASP's_error_in_b_in_HSE06_percent": 2}}}, "about_the_shells": "No symmetry was imposed on the runs. The approximate point group has those of the crystal's operations that keep the nearby atoms within 0.07 Å (0.2 Å in a flexible network, if its bonds match), and the main spins and their couplings within 15%, in HSE06 or on a mesh if one was run. Spins and tensors are averaged over it, since the supercell and its k-point often have less symmetry than the defect. Where they split like nuclei by more than that, the group found is too low. A shell is the nuclei of one element that lie about as far from the defect's middle and whose principal values match within about 5% of the largest, by symmetry or by chance. Its values are their mean, and its place, neighbours and axis are those of one of them. Only the defect's own atoms, those with the most spin and the most strongly coupled are given, and none that lies nearly as close to the defect's image in the next cell. The values are for one frozen structure, whose spin can be gathered on fewer atoms than ESR finds. A real centre that hops or tunnels between like distortions shows their average, and one on another of the host's sites may differ.", "approximate_point_group": "D2h", "shells": [{"nucleus": "⁵⁷Fe", "count": 1, "role": "the defect's own and the one with the most spin in HSE06", "place_Å": "0.00 0.00 0.00", "neighbours": "6 O at 1.91 to 2.06 Å", "spin_on_each_atom": {"HSE06": 3.759, "DD-PBE0": 3.744, "r²SCAN": 3.537, "PBEsol": 3.265}, "spin_in_its_sphere_in_HSE06": {"s": 0.019, "p": 0.026, "d": 3.688}, "isotropic_a_MHz": {"HSE06": -17.3, "DD-PBE0": -17.4, "r²SCAN": -14.3, "PBEsol": -14.2}, "core's_part_of_a_in_HSE06_MHz": -32.7, "axial_b_MHz": {"HSE06": 2.73, "DD-PBE0": 2.77, "r²SCAN": 2.94, "PBEsol": 3.11}, "principal_values_in_HSE06_MHz": [-20.1, -20.0, -11.9], "axis_of_b_in_HSE06": "0.71 0.71 0.00"}, {"nucleus": "¹¹⁹Sn", "count": 2, "place_Å": "-0.01 0.01 3.16", "from_the_nearest_atom_with_the_most_spin_Å": 3.16, "neighbours": "6 O at 2.05 to 2.11 Å", "spin_on_each_atom": {"HSE06": 0.007, "DD-PBE0": 0.007, "r²SCAN": 0.007, "PBEsol": 0.008}, "spin_in_its_sphere_in_HSE06": {"s": 0.006, "p": 0.004, "f": 0.001}, "isotropic_a_MHz": {"HSE06": -61.7, "DD-PBE0": -61.4, "r²SCAN": -58.9, "PBEsol": -58.7}, "axial_b_MHz": {"HSE06": -2.62, "DD-PBE0": -2.64, "r²SCAN": -2.65, "PBEsol": -3.1}, "principal_values_in_HSE06_MHz": [-66.9, -59.1, -59.0], "axis_of_b_in_HSE06": "0.00 0.00 1.00"}, {"nucleus": "¹¹⁹Sn", "count": 4, "place_Å": "2.37 -2.37 1.58", "from_the_nearest_atom_with_the_most_spin_Å": 3.7, "neighbours": "6 O at 2.05 to 2.12 Å", "spin_on_each_atom": {"HSE06": 0.003, "DD-PBE0": 0.003, "r²SCAN": 0.002, "PBEsol": 0.002}, "spin_in_its_sphere_in_HSE06": {"s": 0.002, "p": 0.002, "d": -0.001}, "isotropic_a_MHz": {"HSE06": -26.7, "DD-PBE0": -26.0, "r²SCAN": -21.1, "PBEsol": -10.2}, "axial_b_MHz": {"HSE06": -0.85, "DD-PBE0": -0.86, "r²SCAN": -0.87, "PBEsol": -0.95}, "principal_values_in_HSE06_MHz": [-28.4, -26.0, -25.7], "axis_of_b_in_HSE06": "0.69 -0.69 0.22"}, {"nucleus": "¹⁷O", "count": 2, "place_Å": "1.46 1.46 0.00", "from_the_nearest_atom_with_the_most_spin_Å": 2.06, "neighbours": "2 Sn at 2.03 to 2.04 Å and 1 Fe at 2.06 Å", "spin_on_each_atom": {"HSE06": 0.106, "DD-PBE0": 0.106, "r²SCAN": 0.117, "PBEsol": 0.12}, "spin_in_its_sphere_in_HSE06": {"s": 0.01, "p": 0.085}, "isotropic_a_MHz": {"HSE06": -20.0, "DD-PBE0": -20.1, "r²SCAN": -22.2, "PBEsol": -22.4}, "core's_part_of_a_in_HSE06_MHz": 3.32, "axial_b_MHz": {"HSE06": -3.32, "DD-PBE0": -3.33, "r²SCAN": -3.19, "PBEsol": -2.46}, "principal_values_in_HSE06_MHz": [-26.7, -17.8, -15.6], "axis_of_b_in_HSE06": "0.71 0.71 0.00", "quadrupole_coupling_eQVzz/h_MHz": {"HSE06": 6.29, "DD-PBE0": 6.27, "r²SCAN": 5.96, "PBEsol": 6.05}, "η_in_HSE06": 0.17}, {"nucleus": "¹⁷O", "count": 4, "place_Å": "0.87 -0.87 1.46", "from_the_nearest_atom_with_the_most_spin_Å": 1.91, "neighbours": "1 Fe at 1.91 Å and 2 Sn at 2.11 to 2.12 Å", "spin_on_each_atom": {"HSE06": -0.005, "DD-PBE0": -0.003, "r²SCAN": 0.036, "PBEsol": 0.079}, "spin_in_its_sphere_in_HSE06": {"s": 0.003, "p": -0.014}, "isotropic_a_MHz": {"HSE06": -6.14, "DD-PBE0": -6.01, "r²SCAN": -6.99, "PBEsol": -4.81}, "core's_part_of_a_in_HSE06_MHz": -0.43, "axial_b_MHz": {"HSE06": 3.09, "DD-PBE0": 3.05, "r²SCAN": 2.4, "PBEsol": 2.18}, "principal_values_in_HSE06_MHz": [-11.7, -6.73, 0.05], "quadrupole_coupling_eQVzz/h_MHz": {"HSE06": 7.26, "DD-PBE0": 7.23, "r²SCAN": 6.65, "PBEsol": 6.26}, "η_in_HSE06": 0.59}, {"nucleus": "¹¹⁹Sn", "count": 4, "place_Å": "2.37 2.36 -1.58", "from_the_nearest_atom_with_the_most_spin_Å": 3.7, "neighbours": "6 O at 2.04 to 2.08 Å", "spin_on_each_atom": {"HSE06": 0.002, "DD-PBE0": 0.002, "r²SCAN": 0.003, "PBEsol": 0.005}, "spin_in_its_sphere_in_HSE06": {"s": 0.001, "p": 0.001, "d": 0.002, "f": 0.001}, "isotropic_a_MHz": {"HSE06": -8.77, "DD-PBE0": -8.73, "r²SCAN": -18.3, "PBEsol": -52.1}, "axial_b_MHz": {"HSE06": -1.48, "DD-PBE0": -1.49, "r²SCAN": -1.46, "PBEsol": -1.58}, "principal_values_in_HSE06_MHz": [-11.7, -7.5, -7.07], "axis_of_b_in_HSE06": "-0.42 -0.42 0.80"}, {"nucleus": "¹⁷O", "count": 2, "place_Å": "3.32 3.31 0.00", "from_the_nearest_atom_with_the_most_spin_Å": 4.69, "neighbours": "3 Sn at 2.05 to 2.07 Å", "spin_on_each_atom": {"HSE06": 0.007, "DD-PBE0": 0.008, "r²SCAN": 0.009, "PBEsol": 0.012}, "spin_in_its_sphere_in_HSE06": {"s": 0.001, "p": 0.006}, "isotropic_a_MHz": {"HSE06": -1.8, "DD-PBE0": -1.81, "r²SCAN": -2.46, "PBEsol": -3.91}, "core's_part_of_a_in_HSE06_MHz": 0.22, "axial_b_MHz": {"HSE06": -0.37, "DD-PBE0": -0.37, "r²SCAN": -0.4, "PBEsol": -0.41}, "principal_values_in_HSE06_MHz": [-2.54, -1.45, -1.42], "axis_of_b_in_HSE06": "0.71 0.71 0.00", "quadrupole_coupling_eQVzz/h_MHz": {"HSE06": 6.53, "DD-PBE0": 6.51, "r²SCAN": 6.27, "PBEsol": 6.42}, "η_in_HSE06": 0.19}, {"nucleus": "¹⁷O", "count": 4, "place_Å": "1.45 1.44 3.18", "from_the_nearest_atom_with_the_most_spin_Å": 3.79, "neighbours": "3 Sn at 2.05 to 2.07 Å", "spin_on_each_atom": {"HSE06": 0.005, "DD-PBE0": 0.005, "r²SCAN": 0.007, "PBEsol": 0.012}, "spin_in_its_sphere_in_HSE06": {"p": 0.004}, "isotropic_a_MHz": {"HSE06": -0.8, "DD-PBE0": -0.8, "r²SCAN": -0.97, "PBEsol": -1.22}, "core's_part_of_a_in_HSE06_MHz": 0.16, "axial_b_MHz": {"HSE06": -0.3, "DD-PBE0": -0.3, "r²SCAN": -0.34, "PBEsol": -0.44}, "principal_values_in_HSE06_MHz": [-1.4, -0.67, -0.35], "axis_of_b_in_HSE06": "0.57 0.57 0.59", "quadrupole_coupling_eQVzz/h_MHz": {"HSE06": 6.56, "DD-PBE0": 6.54, "r²SCAN": 6.3, "PBEsol": 6.47}, "η_in_HSE06": 0.2}], "agreement_between_methods": {"about": "Each is against HSE06. The overlap is 1 − Σ|s − s′|/Σ(|s| + |s′|) over all atoms, and is 1 where their spins are the same. The counts and the mean are over the shells above that have a principal value of 5 MHz or more in HSE06, and the mean is of the changes' sizes, in the principal value whose axis lies nearest to that of HSE06's largest. DD-PBE0 has nearly HSE06's share of exact exchange in this host, so their agreement is little test.", "DD-PBE0": {"overlap_of_the_atoms'_spins": 1.0, "shells_with_the_same_sign_of_a": "6 of 6", "same_strongest_shell": true, "mean_change_in_the_largest_principal_value_percent": 1}, "r²SCAN": {"overlap_of_the_atoms'_spins": 0.95, "shells_with_the_same_sign_of_a": "6 of 6", "same_strongest_shell": true, "mean_change_in_the_largest_principal_value_percent": 22}, "PBEsol": {"overlap_of_the_atoms'_spins": 0.88, "shells_with_the_same_sign_of_a": "6 of 6", "same_strongest_shell": true, "mean_change_in_the_largest_principal_value_percent": 76}}, "host_crystal": {"space_group": "P4_2/mnm", "primitive_cell_Å": ["0.0000 0.0000 3.2007", "4.7596 0.0000 0.0000", "0.0000 4.7596 0.0000"], "supercell_matrix": [[-2, 2, -1], [2, -1, -2], [-2, -2, 1]], "nearest_image_Å": 12.4}, "run_times": ["a rough start in PBEsol or PBEsol+U, an HSE06 relaxation, and the couplings in HSE06 and then in the three other methods, in VASP (120 atoms): 11,324 s on 16 vCPUs (AMD EPYC).", "a rough start in PBEsol or PBEsol+U and an HSE06 relaxation of the other state, in VASP (120 atoms): 4,360 s on 16 vCPUs (Intel Xeon)."]}